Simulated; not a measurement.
{"formula": "CsCoPuSe3", "space_group": "Cmcm", "property": "orbital make-up of the electronic states", "method": {"name": "r²SCAN+rVV10, with Löwdin's projections of the states", "program": "our DFT code", "known_error": "In our tests on 61 crystals, our DFT code and VASP agreed within 0.05 eV on a centre and 1 point on a share nine times in ten, but another choice of orbitals often changes a share by 10 to 60% of itself, and typically moves a centre by 0.1 eV, or by 0.3 for an early metal's d and 0.7 for a metal's p."}, "notes": ["Our DFT code projects the states on free atoms' orbitals, made orthogonal by Löwdin's method, and our own script averages over energy, so counts and shares are approximate.", "A shell's centre is the mean energy of the middle 80% of its filled states, over all its element's atoms, and its marks are the means around their 10% and 90% points. Its count includes its share of the bonds, so a formally empty shell has one too.", "Energies are from the Fermi level, and states are counted down to −12 eV, or −17 for Cs 5p, Pu 6d and Se 4p. A shell may have gaps between its marks, so its centre is a mean and needn't be a level. Weight in a distant band can pull a mark far out, and the centre too.", "In reality the 5f states of Pu are much changed by spin–orbit coupling and by correlation, which are left out, so their figures are only a rough guide.", "Densities of states are of both spins, and are converged to about 5%, except beside narrow peaks and in dips. Those at the Fermi level are averaged over about 0.1 eV, so beside a steep edge they take in its tail.", "The empty d shell of Cs isn't projected on, though those of Ca, Sr and Ba are. So the other atoms' figures take in part of that weight, and can read up to about a fifth higher than they would beside one of those three.", "The rest of the states lies in shells that aren't named, such as most elements' outer s, or in no orbital, as between the atoms. Most metals' empty p shells aren't projected on, so their neighbours' counts and shares take in part of that weight.", "The d shell of Pu is wide enough to take in part of the neighbours' states, so its weight in the filled states and at the Fermi level can be too high.", "These states are calculated without spin–orbit coupling, which would split Cs 5p and Se 4p.", "The remaining notes are on the crystal's structure and ground state.", "A partly filled 5f shell has several states in r²SCAN, and a calculation can end in one that is up to 0.1 eV per atom above the lowest, with another gap and another ranking of the magnetic orders.", "r²SCAN puts the filled 5f levels of plutonium too high and the empty ones too low, which can close a gap.", "Without a U, r²SCAN+rVV10 can turn an insulating sulfide or selenide with moments into a metal, as r²SCAN did GaV₄S₈ in our tests, though most such metals had no gap in HSE06 either.", "r²SCAN+rVV10 can give a metal moments that are too large, or that the real one lacks, and can choose the wrong order."], "caution": "The crystal's structure or ground state is in some doubt; see the notes after the results.", "structure": {"cell": {"a": 4.166, "b": 15.722, "c": 10.888}, "sites": [["Cs", "4c", 0, 0.2613, 0.25], ["Co", "4c", 0, 0.5357, 0.25], ["Pu", "4a", 0, 0, 0], ["Se", "4c", 0, 0.9463, 0.25], ["Se", "8f", 0, 0.3814, 0.564]], "relaxed_in": "r²SCAN+rVV10", "starting_structure": "a calculated one from the Alexandria database"}, "values": {"filled_shells": {"Cs 5p": {"electrons_per_atom": 6.0, "centre_eV": -8.84, "lower_mark_eV": -9.1, "upper_mark_eV": -8.6}, "Co 3d": {"electrons_per_atom": 7.5, "centre_eV": -2.78, "lower_mark_eV": -4.5, "upper_mark_eV": -0.9}, "Pu 6d": {"electrons_per_atom": 2.3, "centre_eV": null, "lower_mark_eV": null, "upper_mark_eV": -1.6}, "Pu 5f": {"electrons_per_atom": 5.3, "centre_eV": -1.14, "lower_mark_eV": -2.4, "upper_mark_eV": -0.3}, "Se 4p": {"electrons_per_atom": 4.7, "centre_eV": -2.84, "lower_mark_eV": -4.5, "upper_mark_eV": -1.3}}, "states_at_the_fermi_level_per_eV_per_atom": 0.13, "shares_at_the_fermi_level_percent": {"Pu 5f": 65, "Co 3d": 19, "Se 4p": 10, "Pu 6d": 4, "the rest": 2}, "states_at_the_fermi_level_per_eV_per_atom_of_its_element": {"Co 3d": 0.15, "Pu 6d": 0.033, "Pu 5f": 0.52, "Se 4p": 0.026}}, "ground_state": {"method": "r²SCAN+rVV10", "program": "our DFT code", "energy_above_hull_meV_per_atom": 0, "magnetic_order": "antiferromagnetic", "kind_of_order_is_decided_in_this_method": false}, "notes_on_the_results": {"notes": ["Part of Pu 6d lies far down, among the s bands, which pull its lower mark down to −13.0 eV, and can pull its centre too, which comes out at −4.77 eV, so neither is given as a value.", "Within 1.5 eV of the Fermi level the density of states, per eV and atom and averaged over about 0.1 eV, is highest (1.89) at −1.25 eV. It stays above half of that from −1.63 to −0.88 eV, which reaches beyond those 1.5 eV. Within 1.5 eV of the Fermi level it is lowest (0.13) at the Fermi level.", "The remaining notes are on the crystal's structure and ground state.", "The ground state's moments on plutonium are the spins alone, without the orbital moments that spin–orbit coupling brings. The real moments on plutonium, and their order, may be quite different, or they may vanish.", "The magnetic order is undecided, since the lowest states are too close to rank with confidence.", "Spin–orbit coupling takes the ground state's density of states at the Fermi level from 0.13 to 0.27 per eV per atom."]}, "run_times": {"this_property": ["Our DFT code, r²SCAN+rVV10 single point with density of states, with its SCF unconverged (24 atoms, 108 k-points, 480-point k-mesh for the density of states, spin-polarised): 5.7 min on 16 vCPUs (AMD EPYC).", "Our DFT code, r²SCAN+rVV10 single point with density of states (24 atoms, 108 k-points, 480-point k-mesh for the density of states, spin-polarised): 13 min on 32 vCPUs (AMD EPYC).", "Together these used 8.6 vCPU-hours."]}}